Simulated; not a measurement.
{"formula": "Y6Mg2C", "space_group": "C2/m", "property": "electric field gradients and quadrupole couplings", "method": {"name": "r²SCAN", "program": "dft", "known_error": "In our tests on 74 crystals, 83 quadrupole couplings of various elements lay typically 10% from the measured ones, and within 25% four times in five, though small ones can be far off."}, "notes": ["The gradients are for atoms at rest. Vzz is the tensor's principal value of largest size. A coupling is the size of eQVzz/h, for the isotope's tabulated quadrupole moment Q (Stone, IAEA, INDC(NDS)-0833, 2021). A site's number counts its element's sites in the structure's order."], "caution": "Some of these results are doubtful; see the notes after them.", "values": {"sites": {"Y1": {"Vzz_1e21_V_per_m2": -9.74, "asymmetry": 0.24}, "Y2": {"Vzz_1e21_V_per_m2": -9.78, "asymmetry": 0.19}, "Mg": {"Vzz_1e21_V_per_m2": 0.23, "asymmetry": 0.96, "Vzz_axis": "along c (towards a neighbouring Y)", "isotope": "25Mg", "quadrupole_coupling_size_MHz": 1.12, "highest_NQR_line_MHz": 0.299}, "C": {"Vzz_1e21_V_per_m2": 0.08, "asymmetry": 0.24}}}, "structure": {"cell": {"a": 12.21, "b": 7.086, "c": 7.066, "beta": 125.31}, "sites": [["Y", "4i", 0.2433, 0, 0.2866], ["Y", "8j", 0.0216, 0.2434, 0.7788], ["Mg", "4i", 0.2506, 0, 0.7517], ["C", "2a", 0, 0, 0]], "relaxed_in": "r²SCAN", "starting_structure": "a calculated one from the Alexandria database"}, "ground_state": {"method": "r²SCAN", "program": "dft", "energy_above_hull_meV_per_atom": 8, "magnetic_order": "none"}, "notes_on_the_results": {"notes": ["At Y1, Y2 and C, a coarser mesh of k-points may change the gradient by up to a quarter, or by 0.04 × 10²¹ V/m² where it is small.", "Where the asymmetry is near 1, Vzz's sign and axis say little."]}, "run_times": {"this_property": ["r²SCAN single point with electric field gradients, 2 runs (9 atoms): 15 s (9×9×9 k-mesh) and 35 s (1,536 k-points) on 16 vCPUs."]}}